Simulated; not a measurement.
{"material": "Zr(0001) on LaScO₃(100) (orthorhombic perovskite structure)", "family": "metal films on oxides and halides", "design": {"metal": "Zr(0001)", "substrate": "LaScO3(100)"}, "interface": "Zr(0001) on LaScO₃(100) (orthorhombic perovskite structure)", "metal_structure": "hcp", "model": "A clean film on a clean face, at 0 K. It is strained to a common cell with at least six of its atoms to a layer, and never to a smaller one or a multiple of that, even where the two lattices match, so it usually meets the face at many different sites. The work of adhesion is the work to part them, or twice the metal's surface energy if that is less. The contact angle follows from it by the Young–Dupré equation.", "method": "r²SCAN+rVV10 with PAW at 450 eV, in the DFT code. The learned potential PET-MAD searched for the face's reconstruction and the film's placing, and DFT relaxed the lowest that it found, with the ceramic's lower half held and the film's outer layers rigid. There is no dipole correction. Each material's crystal and surface energy, and an insulator's band edges, were calculated once beforehand, and aren't among this design's timed runs.", "check_against_measurements": {"summary": "The work of adhesion was compared with published wetting, mostly read at second hand (Harding 1970, Ogino 1973, Li 1992, Gladkikh 2015, and others). Nearly all is of liquid drops, whose works were divided by 0.78, the median ratio of the liquids' measured tensions to the calculated surface energies. On 46 pairs, changes were 0.73 J/m² off, against 0.84 for predicting none, but changes of substrate alone were no better than predicting none, and Fe, Co and Ni on silica came out about 1 J/m² too low. So the least change is supported only for a change of metal. A single contact angle, fitted to all pairs, does better, at 0.60. Pairs that reacted in the laboratory were left out, though some are allowed here, such as Ti on MgO. The angle was not scored, and the height and the barrier are unchecked. Three pairs that were found later, on Y₂O₃ and BaTiO₃, were missed by 0.4 to 0.6 J/m², and leave those figures nearly as they are. Only 16 of the listed crystals were compared, so the rest are unchecked, as are films of Sb, Bi and compounds.", "properties": {"work of adhesion": {"bar": "missed, with an error in a change of 0.73 J/m² where at most 0.45 was allowed, and 73% of signs right where 80% were needed", "least_change_taken_as_resolved": "0.8 J/m²"}}, "failed": {"a work of adhesion's change between two substrates": "an error in a change of 0.68 J/m², against a bar of 0.45 and 0.60 for predicting no change"}}, "work_of_adhesion_J_per_m2": 2.09, "work_to_part_J_per_m2": 2.09, "work_to_part_before_sides_relax_J_per_m2": 3.51, "work_to_part_by_PET_MAD_J_per_m2": 1.9, "given_back_as_sides_relax_J_per_m2": {"film": 0.21, "ceramic": 1.2}, "contact_angle_degrees": 86, "metal_surface_energy_J_per_m2": 1.95, "ceramic_surface_energy_mean_of_both_faces_J_per_m2": 1.45, "first_layer_above_highest_ceramic_atom_angstrom": 1.38, "first_layer_to_nearest_ceramic_atom": {"Zr–O": {"least_angstrom": 2.03, "mean_angstrom": 2.44, "film_atoms": 10, "film_atoms_near_the_least": 7, "near_means_within_angstrom": 0.35}, "Zr–La": {"least_angstrom": 3.44, "mean_angstrom": 3.52, "film_atoms": 10, "film_atoms_near_the_least": 10, "near_means_within_angstrom": 0.35}, "Zr–Sc": {"least_angstrom": 3.16, "mean_angstrom": 3.35, "film_atoms": 10, "film_atoms_near_the_least": 9, "near_means_within_angstrom": 0.35}}, "in_the_top_angstrom_of_a_cell_of_the_bare_face": "4 O, 1 La and 2 Sc", "area_angstrom2": 91.4, "film_principal_strains": [0.0114, -0.0015], "angle_as_laid_between_film_shortest_in_plane_bond_and_face_shortest_repeat_degrees": 29.7, "k_mesh": [5, 2, 1], "electron_barrier_with_HSE06_edges_eV": 1.44, "ceramic_HSE06_gap_on_its_mesh_eV": 5.86, "barrier_range_over_the_middle_atoms_eV": 0.27, "barrier_definition": "The bulk's HSE06 conduction edge, lined up on the electrostatic potential at the slab's middle atoms, less the slab's r²SCAN+rVV10 Fermi level. The range is the span of those atoms' line-ups. That span is between single sites of a thin, relaxed slab, and isn't the mean's error. In 173 test designs the innermost atoms alone moved the mean by at most about 0.25 eV.", "bulk_HSE06_and_r2SCAN_edges_seconds_on_16_CPUs": 309, "crystals": ["LaScO₃ is indexed in Pnma, with a = 5.776 Å, b = 8.071 Å, c = 5.665 Å, as DFT relaxed it. It started from the Crystallography Open Database's entry 1532823, which PET-MAD relaxed first."], "structure_relaxed_by_PET_MAD": {"cell_angstrom": [[0.0, 5.665, 0.0], [-16.143, 0.0, 0.0], [0.0, 0.0, 31.16]], "elements": ["O", "O", "O", "O", "La", "La", "O", "O", "Sc", "Sc", "Sc", "Sc", "O", "O", "La", "La", "O", "O", "O", "O", "O", "O", "O", "O", "La", "La", "O", "O", "Sc", "Sc", "Sc", "Sc", "O", "O", "La", "La", "O", "O", "O", "O", "O", "O", "O", "O", "La", "La", "O", "O", "Sc", "Sc", "Sc", "Sc", "O", "O", "La", "La", "O", "O", "O", "O", "O", "O", "O", "O", "La", "La", "O", "O", "Sc", "Sc", "Sc", "Sc", "O", "O", "La", "La", "O", "O", "O", "O", "Zr", "Zr", "Zr", "Zr", "Zr", "Zr", "Zr", "Zr", "Zr", "Zr", "Zr", "Zr", "Zr", "Zr", "Zr", "Zr", "Zr", "Zr", "Zr", "Zr", "Zr", "Zr", "Zr", "Zr", "Zr", "Zr", "Zr", "Zr", "Zr", "Zr", "Zr", "Zr", "Zr", "Zr", "Zr", "Zr", "Zr", "Zr", "Zr", "Zr"], "positions_angstrom": [[-4.155, 0.891, 5.501], [-12.227, 0.891, 5.501], [-7.952, 0.891, 5.5], [-16.024, 0.891, 5.5], [-2.018, 0.109, 6.211], [-10.09, 0.109, 6.211], [-6.054, 3.338, 6.114], [-14.126, 3.338, 6.114], [-16.042, 2.668, 6.434], [-7.97, 2.668, 6.434], [-4.138, 2.668, 6.433], [-12.209, 2.668, 6.433], [-2.018, 2.457, 6.499], [-10.09, 2.457, 6.499], [-6.055, 5.635, 6.536], [-14.126, 5.635, 6.536], [-3.653, 4.466, 7.526], [-11.725, 4.466, 7.526], [-0.382, 4.466, 7.526], [-8.454, 4.466, 7.526], [-4.447, 1.719, 8.154], [-12.518, 1.719, 8.154], [-7.659, 1.718, 8.153], [-15.73, 1.718, 8.153], [-2.019, 2.933, 8.971], [-10.09, 2.933, 8.971], [-6.054, 5.099, 9.076], [-14.125, 5.099, 9.076], [-16.12, 5.636, 9.234], [-8.049, 5.636, 9.234], [-4.059, 5.636, 9.233], [-12.13, 5.636, 9.233], [-2.018, 0.529, 9.326], [-10.09, 0.529, 9.326], [-6.054, 2.774, 9.602], [-14.125, 2.774, 9.602], [-3.618, 3.99, 10.446], [-11.69, 3.99, 10.446], [-0.418, 3.99, 10.446], [-8.489, 3.99, 10.446], [-4.428, 1.135, 11.014], [-12.481, 1.143, 10.994], [-7.672, 1.15, 10.994], [-15.752, 1.129, 11.012], [-2.015, 5.572, 11.83], [-10.094, 5.616, 11.83], [-6.036, 3.331, 12.125], [-14.15, 3.309, 12.125], [-0.056, 2.803, 12.144], [-8.1, 2.824, 12.14], [-3.99, 2.817, 12.144], [-12.074, 2.834, 12.137], [-2.029, 2.238, 12.285], [-10.082, 2.278, 12.345], [-6.044, 0.066, 12.379], [-14.102, 0.05, 12.355], [-3.529, 4.456, 13.454], [-11.652, 4.56, 13.287], [-0.538, 4.434, 13.461], [-8.506, 4.449, 13.537], [-4.247, 1.624, 13.945], [-12.471, 1.669, 13.86], [-7.654, 1.628, 13.798], [-15.976, 1.611, 13.938], [-2.017, 2.794, 14.732], [-10.115, 2.952, 14.744], [-6.026, 5.219, 14.746], [-14.185, 5.216, 14.7], [-0.017, 5.606, 15.158], [-8.079, 5.784, 15.095], [-4.032, 5.606, 15.174], [-12.125, 5.682, 15.058], [-2.043, 0.622, 16.008], [-10.122, 0.611, 15.346], [-6.03, 2.866, 15.026], [-14.159, 2.869, 15.017], [-3.756, 3.706, 16.324], [-11.997, 3.787, 15.844], [-0.234, 3.717, 16.338], [-8.156, 2.058, 16.599], [-13.294, 6.916, 18.199], [-11.734, 3.935, 17.848], [-16.508, 7.438, 17.833], [-15.087, 4.479, 18.07], [-19.739, 7.387, 17.803], [-18.145, 4.612, 17.658], [-22.911, 6.88, 18.042], [-21.212, 4.362, 18.057], [-26.112, 6.556, 17.555], [-24.52, 3.86, 17.931], [-13.341, 3.31, 20.523], [-11.619, 6.008, 20.48], [-16.566, 3.336, 20.468], [-14.962, 6.17, 20.561], [-19.662, 3.295, 20.462], [-18.107, 6.138, 20.36], [-22.908, 3.235, 20.48], [-21.26, 6.121, 20.534], [-26.19, 3.095, 20.433], [-24.563, 5.985, 20.426], [-13.262, 7.048, 23.091], [-11.648, 4.216, 23.091], [-16.49, 7.048, 23.091], [-14.876, 4.216, 23.091], [-19.719, 7.048, 23.091], [-18.105, 4.216, 23.091], [-22.948, 7.048, 23.091], [-21.333, 4.216, 23.091], [-26.176, 7.048, 23.091], [-24.562, 4.216, 23.091], [-13.262, 3.272, 25.66], [-11.648, 6.104, 25.66], [-16.49, 3.272, 25.66], [-14.876, 6.104, 25.66], [-19.719, 3.272, 25.66], [-18.105, 6.104, 25.66], [-22.948, 3.272, 25.66], [-21.333, 6.104, 25.66], [-26.176, 3.272, 25.66], [-24.562, 6.104, 25.66]]}, "structure_relaxed_by_DFT": {"cell_angstrom": [[0.0, 5.665, 0.0], [-16.143, 0.0, 0.0], [0.0, 0.0, 31.16]], "elements": ["O", "O", "O", "O", "La", "La", "O", "O", "Sc", "Sc", "Sc", "Sc", "O", "O", "La", "La", "O", "O", "O", "O", "O", "O", "O", "O", "La", "La", "O", "O", "Sc", "Sc", "Sc", "Sc", "O", "O", "La", "La", "O", "O", "O", "O", "O", "O", "O", "O", "La", "La", "O", "O", "Sc", "Sc", "Sc", "Sc", "O", "O", "La", "La", "O", "O", "O", "O", "O", "O", "O", "O", "La", "La", "O", "O", "Sc", "Sc", "Sc", "Sc", "O", "O", "La", "La", "O", "O", "O", "O", "Zr", "Zr", "Zr", "Zr", "Zr", "Zr", "Zr", "Zr", "Zr", "Zr", "Zr", "Zr", "Zr", "Zr", "Zr", "Zr", "Zr", "Zr", "Zr", "Zr", "Zr", "Zr", "Zr", "Zr", "Zr", "Zr", "Zr", "Zr", "Zr", "Zr", "Zr", "Zr", "Zr", "Zr", "Zr", "Zr", "Zr", "Zr", "Zr", "Zr"], "positions_angstrom": [[-4.155, 0.891, 5.501], [-12.227, 0.891, 5.501], [-7.952, 0.891, 5.5], [-16.024, 0.891, 5.5], [-2.018, 0.109, 6.211], [-10.09, 0.109, 6.211], [-6.054, 3.338, 6.114], [-14.126, 3.338, 6.114], [-16.042, 2.668, 6.434], [-7.97, 2.668, 6.434], [-4.138, 2.668, 6.433], [-12.209, 2.668, 6.433], [-2.018, 2.457, 6.499], [-10.09, 2.457, 6.499], [-6.055, 5.635, 6.536], [-14.126, 5.635, 6.536], [-3.653, 4.466, 7.526], [-11.725, 4.466, 7.526], [-0.382, 4.466, 7.526], [-8.454, 4.466, 7.526], [-4.447, 1.719, 8.154], [-12.518, 1.719, 8.154], [-7.659, 1.718, 8.153], [-15.73, 1.718, 8.153], [-2.019, 2.933, 8.971], [-10.09, 2.933, 8.971], [-6.054, 5.099, 9.076], [-14.125, 5.099, 9.076], [-16.12, 5.636, 9.234], [-8.049, 5.636, 9.234], [-4.059, 5.636, 9.233], [-12.13, 5.636, 9.233], [-2.018, 0.529, 9.326], [-10.09, 0.529, 9.326], [-6.054, 2.774, 9.602], [-14.125, 2.774, 9.602], [-3.618, 3.99, 10.446], [-11.69, 3.99, 10.446], [-0.418, 3.99, 10.446], [-8.489, 3.99, 10.446], [-4.431, 1.14, 10.986], [-12.507, 1.153, 10.965], [-7.667, 1.159, 10.959], [-15.757, 1.132, 10.985], [-2.021, 5.57, 11.847], [-10.09, 5.609, 11.862], [-6.034, 3.343, 12.062], [-14.157, 3.324, 12.057], [-0.05, 2.795, 12.166], [-8.097, 2.826, 12.147], [-3.998, 2.808, 12.162], [-12.083, 2.825, 12.161], [-2.03, 2.238, 12.242], [-10.086, 2.275, 12.316], [-6.056, 0.066, 12.397], [-14.117, 0.046, 12.376], [-3.538, 4.457, 13.433], [-11.688, 4.566, 13.245], [-0.548, 4.435, 13.433], [-8.497, 4.487, 13.442], [-4.265, 1.617, 13.916], [-12.528, 1.642, 13.824], [-7.638, 1.631, 13.763], [-15.963, 1.588, 13.903], [-2.029, 2.765, 14.754], [-10.048, 2.96, 14.779], [-6.029, 5.21, 14.723], [-14.199, 5.173, 14.707], [-0.02, 5.567, 15.145], [-8.074, 5.797, 15.103], [-4.054, 5.583, 15.166], [-12.129, 5.657, 15.03], [-2.043, 0.629, 15.981], [-10.134, 0.578, 15.285], [-6.046, 2.865, 15.078], [-14.152, 2.821, 15.104], [-3.738, 3.72, 16.309], [-11.974, 3.794, 15.807], [-0.283, 3.712, 16.316], [-8.11, 1.941, 16.501], [-13.323, 6.96, 18.196], [-11.674, 3.823, 17.816], [-16.547, 7.442, 17.792], [-15.05, 4.454, 18.069], [-19.738, 7.389, 17.786], [-18.149, 4.618, 17.648], [-22.906, 6.791, 18.027], [-21.23, 4.3, 18.089], [-26.112, 6.53, 17.52], [-24.551, 3.774, 17.89], [-13.314, 3.323, 20.476], [-11.554, 5.94, 20.403], [-16.554, 3.288, 20.43], [-14.988, 6.159, 20.507], [-19.62, 3.26, 20.43], [-18.1, 6.098, 20.353], [-22.917, 3.212, 20.431], [-21.222, 6.126, 20.475], [-26.196, 3.022, 20.406], [-24.574, 5.955, 20.385], [-13.258, 7.038, 23.038], [-11.644, 4.206, 23.038], [-16.487, 7.038, 23.038], [-14.873, 4.206, 23.038], [-19.715, 7.038, 23.038], [-18.101, 4.206, 23.038], [-22.944, 7.038, 23.038], [-21.33, 4.206, 23.038], [-26.172, 7.038, 23.038], [-24.558, 4.206, 23.038], [-13.258, 3.262, 25.607], [-11.644, 6.094, 25.607], [-16.487, 3.262, 25.607], [-14.873, 6.094, 25.607], [-19.716, 3.262, 25.607], [-18.101, 6.094, 25.607], [-22.944, 3.262, 25.607], [-21.33, 6.094, 25.607], [-26.173, 3.262, 25.607], [-24.558, 6.094, 25.607]]}, "notes_on_the_results": {"warnings": ["The ceramic's top, from which the height is taken, is at its highest O, and 0.58 Å above the bare face's. Of the atoms in its outer 1 Å, 4 of 8 O have risen by 0.39 to 0.68 Å, 3 of 4 Sc have risen by 0.12 to 0.18 Å, 3 of 8 O have sunk by 0.11 to 0.21 Å and 2 of 2 La have sunk by 0.10 to 0.13 Å. The rest have kept their heights within 0.1 Å.", "Relaxed from where they part, the two sides would give 2.18 J/m². The work to part is less, since a side lies lower when it's relaxed as it was first made."]}, "run_times": ["search of a film's placings with PET-MAD (120 atoms): 138 s on 16 vCPUs (AMD EPYC).", "r²SCAN+rVV10 relaxation of a slab, 5 runs (40 to 120 atoms): 20 to 782 s each on 16 vCPUs (AMD EPYC, Intel Xeon).", "r²SCAN+rVV10 levels of a slab (120 atoms): 239 s on 16 vCPUs (Intel Xeon)."]}